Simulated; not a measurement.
{"formula": "C10H16CaCuO10", "space_group": "P-1", "property": "effective masses", "method": {"name": "r²SCAN+rVV10 without spin–orbit coupling or phonons, as the bare bands' conductivity masses, averaged over each edge's carriers at 300 K", "program": "The DFT code and BoltzTraP2 26.3.1"}, "notes": ["A carrier's mass is the harmonic mean over directions.", "The distance to the next band is the least at one k-point, among the states within 0.1 eV of the edge.", "A density-of-states mass is that of one band with both spins which would hold as many carriers.", "The moments are held in their order, which a real crystal may have lost at 300 K. Another order, even of nearly the same energy, can halve or double a heavy mass.", "Values are capped at 50 mₑ. A heavier mass is only rough, and the interpolation's noise can make it far too light.", "Coordinates of k are in the reciprocal axes of the conventional cell.", "The remaining notes are on the crystal's structure and ground state.", "r²SCAN binds monovalent Cu in oxides too weakly against divalent Cu and the metal, by about 0.1 eV for each Cu atom in our test against measurement. So it makes Cu₂O unstable against CuO and Cu, though the real one is stable.", "Without a U, the gap in r²SCAN+rVV10 of a compound with moments on an open d shell can be several times too narrow.", "r²SCAN+rVV10 can choose the wrong magnetic order, or give one to a crystal that really has none."], "caution": "Some of these results are doubtful; see the notes after them.", "structure": {"cell": {"a": 8.713, "b": 9.526, "c": 9.571, "alpha": 79.26, "beta": 67.62, "gamma": 74.51}, "sites": [["Ca", "2i", -0.0031, 0.2461, 0.2441], ["Cu", "2i", 0.1818, 0.1179, 0.7903], ["H", "2i", 0.1388, 0.8889, 0.4194], ["H", "2i", 0.1504, 0.9732, 0.5364], ["H", "2i", 0.1562, 0.5048, 0.0401], ["H", "2i", 0.1645, 0.3811, 0.953], ["H", "2i", 0.2414, 0.5247, 0.3698], ["H", "2i", 0.1815, 0.7025, 0.2021], ["H", "2i", 0.4254, 0.3996, 0.2717], ["H", "2i", 0.4367, 0.5117, 0.3933], ["H", "2i", 0.3792, 0.6154, 0.0767], ["H", "2i", 0.3724, 0.737, 0.1993], ["H", "2i", 0.4586, 0.1497, 0.6197], ["H", "2i", 0.4828, 0.9542, 0.8207], ["H", "2i", 0.4512, 0.1269, 0.023], ["H", "2i", 0.4467, 0.238, 0.1515], ["H", "2i", 0.4564, 0.8315, 0.5805], ["H", "2i", 0.4325, 0.7093, 0.4779], ["C", "2i", 0.2036, 0.2433, 0.491], ["C", "2i", 0.217, 0.4063, 0.659], ["C", "2i", 0.2131, 0.8146, 0.9073], ["C", "2i", 0.2071, 0.9866, 0.08], ["C", "2i", 0.3146, 0.3338, 0.5103], ["C", "2i", 0.3566, 0.4497, 0.378], ["C", "2i", 0.3004, 0.8432, 0.0076], ["C", "2i", 0.3087, 0.7166, 0.129], ["C", "2i", 0.4799, 0.2293, 0.5196], ["C", "2i", 0.482, 0.8603, 0.9059], ["O", "2i", 0.1446, 0.8768, 0.5202], ["O", "2i", 0.1601, 0.4007, 0.0514], ["O", "2i", 0.1644, 0.2685, 0.3763], ["O", "2i", 0.1757, 0.6946, 0.9214], ["O", "2i", 0.1718, 0.1037, -0.0039], ["O", "2i", 0.1696, 0.3227, 0.7827], ["O", "2i", 0.1592, 0.1398, 0.5951], ["O", "2i", 0.1881, 0.5406, 0.6572], ["O", "2i", 0.1819, 0.9144, 0.8047], ["O", "2i", 0.1707, 0.9926, 0.2176]], "relaxed_in": "r²SCAN+rVV10", "starting_structure": "a measured one from the Crystallography Open Database"}, "values": {"electron_mass_mₑ": "over 50", "electron_masses_by_direction_mₑ": {"at 15° from [01−1]": "over 50", "at 15° from [011]": "over 50", "normal to the bc plane": "over 50"}, "electron_mass_within_layers_mₑ": "over 50", "electron_density_of_states_mass_mₑ": 17, "effective_density_of_conduction_states_at_300_K_per_cm3": 1.7e+21, "conduction_bottom_at": "near k = (0.35, −0.28, 0.32)", "distance_to_the_next_conduction_band_of_its_spin_eV": 0.0, "distance_to_the_conduction_bottom_of_the_other_spin_eV": 2.12, "hole_mass_mₑ": "over 50", "hole_masses_by_direction_mₑ": {"at 15° from c": 46, "at 4° from b": "over 50", "normal to the bc plane": "over 50"}, "hole_mass_within_layers_mₑ": "over 50", "hole_density_of_states_mass_mₑ": 13, "effective_density_of_valence_states_at_300_K_per_cm3": 1.2e+21, "valence_top_at": "Γ", "distance_to_the_next_valence_band_of_its_spin_eV": 0.0, "distance_to_the_valence_top_of_the_other_spin_eV": 0.65}, "ground_state": {"method": "r²SCAN+rVV10", "program": "dft", "energy_above_hull_meV_per_atom": 120, "magnetic_order": "ferromagnetic", "kind_of_order_is_decided_in_this_method": false}, "notes_on_the_results": {"notes": ["Electrons, whose edge lies at a point near k = (0.35, −0.28, 0.32): 200 mₑ at 15° from [01−1], 270 at 15° from [011] and 2000 normal to the bc plane, with a harmonic mean of 320. Within the layers the mass runs from 200 mₑ at 15° from [01−1] to 270 at 15° from [011], with a harmonic mean of 230. Their density-of-states mass, that of one band with both spins which would hold as many carriers as all their valleys do, is 16.7 mₑ. At the edge's own wavevector, the next band of its spin lies 0.02 eV higher. Among the states within 0.1 eV of the edge, that vertical distance falls to zero. The other spin's edge lies about 2.12 eV higher.", "Holes, whose edge lies at Γ: 46.5 mₑ at 15° from c, 61 at 4° from b and 2500 normal to the bc plane, with a harmonic mean of 78. Within the layers the mass runs from 46.5 mₑ at 15° from c to 61 at 4° from b, with a harmonic mean of 53, or 48.2 with the heavier counted as 50. Their density-of-states mass, that of one band with both spins which would hold as many carriers as all their valleys do, is 13.1 mₑ. At the edge's own wavevector, the next band of its spin lies 0.02 eV lower. Among the states within 0.1 eV of the edge, that vertical distance falls to zero. The other spin's edge lies about 0.65 eV lower.", "The gap of these bands, 1.85 eV, is well under HSE06's, 4.18, but HSE06 can overstate the gaps of such compounds, so either may be the nearer.", "A check of the slopes at some points suggests that the interpolation makes the electrons about 9% too heavy.", "The remaining notes are on the crystal's structure and ground state.", "The crystal's relaxation moved far from the starting structure.", "Its volume ends 6% smaller than in the measured structure from which it began. The calculation leaves out thermal and zero-point expansion.", "The magnetic order is undecided, since the lowest states are too close to rank with confidence."], "on_the_method": {"known_error": "We have no test on magnets or on bands as narrow as its electrons' and holes', whose masses depend strongly on the functional, and whose real carriers often hop as small polarons."}}, "run_times": {"this_property": ["r²SCAN+rVV10 single point with band energies, 5 runs (76 atoms, 75 k-points, spin-polarised): from 67 s (bands at 1 k-point) to 4.2 min (bands at 320 k-points) on 16 vCPUs (AMD EPYC), summing to 12 min.", "BoltzTraP2, band interpolation and Boltzmann transport (76 atoms, 4 bands, 56 irreducible k-points): 2 s on 4 vCPUs (AMD EPYC).", "Together these used 3.3 vCPU-hours."]}}